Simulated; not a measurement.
{"formula": "Ti4PdZn3", "space_group": "Pmma", "property": "electric field gradients and quadrupole couplings", "method": {"name": "r²SCAN", "program": "our DFT code", "known_error": "In our tests on 74 crystals, none a known magnet or with a U, 83 quadrupole couplings lay typically 10% from the measured ones, but small ones can be far off, and in four salts with nearly degenerate d orbitals Fe's Mössbauer splittings were mostly 1.6 to 3 times too large."}, "notes": ["The gradients are for atoms at rest. Vzz is the tensor's principal value of largest size. A coupling is the size of eQVzz/h, for the isotope's tabulated quadrupole moment Q (Stone, IAEA, INDC(NDS)-0833, 2021). A site's number counts its element's sites in the structure's order.", "The gradient at Pd is what is left of large parts that cancel. In our repeats of gradients over 0.3 × 10²¹ V/m² that passed our other checks, our DFT code's and VASP's sizes differed by over a quarter at 3 of 36 sites of Pd and 12 of 55 of Pt.", "The gradients are those of the magnetic state, whose order, uneven filling of the orbitals or slight distortion can give a site a gradient or an asymmetry that the structure's symmetry forbids. Where it makes a site's atoms differ, the largest is given. An NQR line leaves out the hyperfine field of that order, which would split it.", "The remaining notes are on the crystal's structure and ground state.", "r²SCAN can give a metal moments that are too large, or that the real one lacks, and can choose the wrong order."], "caution": "Some of these results are doubtful; see the notes after them.", "structure": {"cell": {"a": 9.048, "b": 5.697, "c": 4.794}, "sites": [["Ti", "4g", 0, 0.2512, 0], ["Ti", "4k", 0.25, 0.2516, 0.3437], ["Pd", "2c", 0, 0, 0.5], ["Zn", "2d", 0, 0.5, 0.5], ["Zn", "2e", 0.25, 0, 0.8353], ["Zn", "2f", 0.25, 0.5, 0.8406]], "relaxed_in": "r²SCAN", "starting_structure": "a calculated one from the Alexandria database"}, "values": {"sites": {"Ti1": {"Vzz_1e21_V_per_m2": 1.95, "asymmetry": 0.31, "isotope": "49Ti", "quadrupole_coupling_size_MHz": 11.7, "highest_NQR_line_MHz": 2.48}, "Ti2": {"Vzz_1e21_V_per_m2": 1.9, "asymmetry": 0.71, "isotope": "49Ti", "quadrupole_coupling_size_MHz": 11.3, "highest_NQR_line_MHz": 2.29}, "Pd": {"Vzz_1e21_V_per_m2": 2.92, "asymmetry": 0.87, "isotope": "105Pd", "quadrupole_coupling_size_MHz": 46.6, "highest_NQR_line_MHz": 12.6}, "Zn1": {"Vzz_1e21_V_per_m2": -4.28, "asymmetry": 0.09, "Vzz_axis": "at 42° to its shortest bond (to Ti)", "isotope": "67Zn", "quadrupole_coupling_size_MHz": 12.6, "highest_NQR_line_MHz": 3.78}, "Zn2": {"Vzz_1e21_V_per_m2": 2.02, "asymmetry": 0.98, "isotope": "67Zn", "quadrupole_coupling_size_MHz": 5.97, "highest_NQR_line_MHz": 1.58}, "Zn3": {"Vzz_1e21_V_per_m2": -2.34, "asymmetry": 0.59, "Vzz_axis": "along c", "isotope": "67Zn", "quadrupole_coupling_size_MHz": 6.9, "highest_NQR_line_MHz": 1.95}}}, "ground_state": {"method": "r²SCAN", "program": "our DFT code", "energy_above_hull_meV_per_atom": 37, "magnetic_order": "antiferromagnetic"}, "notes_on_the_results": {"notes": ["At Ti1, Ti2 and Pd, a coarser mesh of k-points may change the gradient by up to a quarter, or by 0.04 × 10²¹ V/m² where it is small.", "Where the asymmetry is near 1, Vzz's sign and axis say little."]}, "run_times": {"this_property": ["Our DFT code, r²SCAN single point with electric field gradients, 2 runs (32 atoms, spin-polarised): 49 s (120 k-points) and 53 s (224 k-points) on 16 vCPUs (AMD EPYC)."]}}